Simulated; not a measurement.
{"formula": "NbMoSi4", "space_group": "P2", "property": "Bader charges", "method": {"name": "r²SCAN, with Bader's analysis of the density", "program": "our DFT code", "known_error": "In our tests on over 100 crystals, our DFT code's and VASP's mean charges of an element differed by 0.01 e in the median, and by about 0.3 e at most, in perchlorates, where our DFT code's match a calculation with all the electrons."}, "notes": ["Sites are numbered by element in the order of the structure's list, and are given only where an element's atoms differ by 0.05 e or more.", "A Bader charge is not an oxidation state: in a salt it's usually smaller, and in an alloy it also counts how the atoms share the space.", "Our own script averages the atoms' charges, and gives any maximum of the density on a bond between two like atoms of a non-metal or metalloid to those atoms.", "Electrons between the atoms, as in an electride, count as an atom's unless the density has a maximum there."], "values": {"mean_charges_e": {"Nb": 0.86, "Mo": 0.26, "Si": -0.28}, "charges_of_unlike_sites_e": {"Si1": -0.22, "Si2": -0.34, "Si3": -0.34, "Si4": -0.29, "Si5": -0.28, "Si6": -0.22}, "mean_basin_volumes_Å3": {"Nb": 13.2, "Mo": 14.6, "Si": 13.9}}, "structure": {"cell": {"a": 4.688, "b": 13.068, "c": 4.705, "beta": 119.7}, "sites": [["Nb", "1a", 0, 0, 0], ["Nb", "1a", 0, 0.4988, 0], ["Nb", "1c", 0.5, 0.6659, 0], ["Mo", "1b", 0, 0.3319, 0.5], ["Mo", "1b", 0, 0.8329, 0.5], ["Mo", "1c", 0.5, 0.167, 0], ["Si", "2e", 0.1772, 0.1669, 0.3412], ["Si", "2e", 0.1801, 0.6671, 0.3424], ["Si", "2e", 0.3363, 0.4982, 0.6558], ["Si", "2e", 0.338, 0.8328, 0.1794], ["Si", "2e", 0.3397, 0.9995, 0.6636], ["Si", "2e", 0.3424, 0.3319, 0.1763]], "relaxed_in": "r²SCAN", "starting_structure": "a calculated one from the Materials Project"}, "ground_state": {"method": "r²SCAN", "program": "our DFT code", "energy_above_hull_meV_per_atom": 29, "magnetic_order": "none"}, "run_times": {"this_property": ["Our DFT code, r²SCAN single point with Bader charges (18 atoms, 396 k-points): 50 s on 16 vCPUs (Intel Xeon)."]}}